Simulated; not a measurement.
{"formula": "V3Ga", "space_group": "Pm-3n", "property": "relaxed structure and ground state", "method": {"name": "OFR2", "program": "VASP 6.6.1", "in_general": "The crystal is relaxed with density functional theory in VASP, a plane-wave PAW code, using OFR2, a meta-GGA functional that takes the density's Laplacian in place of the orbitals' kinetic energy, with spin. DFT starts from a learned potential's guess (PET-MAD or PET-OMat) where that lies near the starting structure, and from the starting structure too where the guess goes far. A few collinear magnetic orders are tried wherever a moment survives, and the relaxation keeps the starting symmetry unless such an order lowers it. All this is at 0 K, for perfectly ordered crystals, without zero-point energy, spin–orbit coupling, a Hubbard U or long-range dispersion forces. VASP gives the energies, forces and stresses, and our own optimiser moves the atoms and the cell, with the stress corrected for the finite cutoff. In our tests 14 of 17 magnets with up to four atoms gave a result, for 4 to 38 core-hours each, and most larger ones hadn't after three hours on 16 CPUs. Its stress missed its energy's slope by enough to move the volumes of elemental H, Mn and Fe by 4 to 5%, and its forces on Zr were noisy by up to 0.08 eV/Å. Two elements that it doesn't take here converged in it to energies that seem too low by over 0.1 eV per atom, and a compound could do the same.", "caveats": ["In our tests this functional took one or more elements, which it isn't run on, to energies that seem too low by over 0.1 eV per atom. A compound could do the same."]}, "caution": "Some of these results are doubtful; see the notes after them.", "structure": {"cell": {"a": 4.744}, "sites": [["V", "6c", 0.25, 0, 0.5], ["Ga", "2a", 0, 0, 0]], "relaxed_in": "OFR2", "starting_structure": "a calculated one from the Materials Project", "before_relaxation": {"space_group": "Pm-3n", "cell": {"a": 4.764}, "sites": [["V", "6c", 0.25, 0, 0.5], ["Ga", "2a", 0, 0, 0]]}}, "values": {"volume_Å3_per_atom": 13.35, "density_g_per_cm3": 6.92, "formation_energy_eV_per_atom": -0.217, "band_gap_eV": 0.0, "magnetic_order": "ferromagnetic", "net_spin_moment_μB_per_formula_unit": 1.08, "largest_atomic_spin_moment_μB": 0.26}, "notes_on_the_results": {"notes": ["Relaxed V₃Ga: space group Pm-3n, 8 atoms in the primitive cell, 13.35 Å³ per atom, 6.92 g/cm³", "Neighbours: V has 10 V (2 at 2.37 and 8 at 2.91 Å) and 4 Ga at 2.65 Å. Ga has 12 V at 2.65 Å [icosahedron].", "Formation energy: −0.217 eV per atom, from bcc V (space group Im-3m) and α-Ga (space group Cmce).", "Magnetism: ferromagnetic, with a net moment of 1.08 μB per formula unit (μ₀M = 0.236 T). The moments within atomic spheres, whose radii are about 0.4 of each atom's shortest bond and so grow with it, are V 0.26 μB. DFT often gives a metal weak moments that the real one lacks, so these may not be real.", "This is the lowest state found from eight collinear starts. On the structure relaxed from parallel spins, rougher runs with fewer k-points give the states these energies in meV per V: parallel, 0; no moments, +12.6. With each relaxed and with the full k-points, the best other state lies 22 meV per V higher.", "Band gap (OFR2): none, so it is a metal. The density of states at the Fermi level, averaged over about 0.1 eV, is 1.44 per eV per atom. Its spin polarisation is 8%, in favour of the minority spin."]}, "run_times": {"this_calculation": ["VASP, OFR2 single point, 8 runs (8 atoms): from 71 s (256 k-points, light settings) to 30 min (500 k-points, spin-polarised) on 4 vCPUs, summing to 58 min.", "VASP, OFR2 single point, 3 runs (16 atoms, 128 k-points, spin-polarised, light settings): 5.7 to 11 min each on 16 vCPUs, summing to 26 min.", "The learned potential PET-OMat, finite-difference Hessian to precondition DFT's relaxation, 3 runs (8 atoms): 6 to 15 s each on 4 vCPUs (AMD EPYC), summing to 30 s.", "VASP, OFR2 relaxation, 3 runs (8 atoms): from 3.0 min (500 k-points, 3 steps) to 43 min (500 k-points, spin-polarised, 3 steps) on 16 vCPUs (AMD EPYC), summing to 66 min.", "VASP, OFR2 single point with band energies (8 atoms, 500 k-points, bands at 72 k-points, spin-polarised): 32 min on 16 vCPUs (AMD EPYC).", "Together these used 37 vCPU-hours."]}}